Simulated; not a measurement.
{"formula": "CdZnGe2As4", "space_group": "I-4", "property": "effective masses", "method": {"name": "r²SCAN without spin–orbit coupling or phonons, as the bare bands' conductivity masses, averaged over each edge's carriers at 300 K", "program": "The DFT code and BoltzTraP2 26.3.1"}, "notes": ["A carrier's mass is the harmonic mean over directions.", "The distance to the next band is the least at one k-point, among the states within 0.1 eV of the edge.", "A density-of-states mass gives the effective density of states at 300 K, and can lie under the conductivity mass where a band isn't parabolic."], "caution": "Some of these results are doubtful; see the notes after them.", "values": {"electron_mass_mₑ": 0.036, "electron_masses_by_direction_mₑ": {"in the ab plane": 0.038, "along c": 0.033}, "electron_density_of_states_mass_mₑ": 0.031, "effective_density_of_conduction_states_at_300_K_per_cm3": 1.4e+17, "conduction_bottom_at": "Γ", "distance_to_the_next_conduction_band_eV": 1.17, "hole_mass_mₑ": 0.34, "hole_masses_by_direction_mₑ": {"in the ab plane": 0.38, "along c": 0.29}, "hole_density_of_states_mass_mₑ": 0.55, "effective_density_of_valence_states_at_300_K_per_cm3": 1e+19, "valence_top_at": "Γ", "distance_to_the_next_valence_band_eV": 0.0}, "structure": {"cell": {"a": 5.818, "c": 11.288}, "sites": [["Cd", "2a", 0, 0, 0], ["Zn", "2c", 0, 0.5, 0.25], ["Ge", "2b", 0, 0, 0.5], ["Ge", "2d", 0, 0.5, 0.75], ["As", "8g", 0.2352, 0.2385, 0.6299]], "relaxed_in": "r²SCAN", "starting_structure": "a calculated one from the Open Quantum Materials Database"}, "ground_state": {"method": "r²SCAN", "program": "dft", "energy_above_hull_meV_per_atom": 10, "magnetic_order": "none"}, "notes_on_the_results": {"notes": ["The gap of these bands, 0.32 eV, is well under HSE06's with spin–orbit coupling, 0.62, so a light band's mass is probably too light.", "The remaining notes are on the crystal's structure and ground state.", "In r²SCAN, a gap as narrow as this crystal's is often half the real one, or less."], "on_the_method": {"known_error": "These bands' gap is far from HSE06's, which our tests don't cover, and a light band's mass can then be off by a factor of two or more."}}, "run_times": {"this_property": ["r²SCAN single point with band energies (8 atoms, 128 k-points, bands at 39 k-points): 15 s on 4 vCPUs (AMD EPYC).", "r²SCAN single point with band energies, 5 runs (8 atoms, 128 k-points): from 22 s (bands at 162 k-points) to 52 s (bands at 320 k-points) on 16 vCPUs, summing to 2.8 min.", "BoltzTraP2, band interpolation and Boltzmann transport (8 atoms, 4 bands, 693 irreducible k-points): 19 s on 4 vCPUs (Intel Xeon).", "Together these used 47 vCPU-minutes."]}}